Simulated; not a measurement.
{"formula": "Sc2TiGaN", "space_group": "P4/mmm", "property": "orbital make-up of the electronic states", "method": {"name": "r²SCAN, with Löwdin's projections of the states", "program": "our DFT code", "known_error": "In our tests on 61 crystals, our DFT code and VASP agreed within 0.05 eV on a centre and 1 point on a share nine times in ten, but another choice of orbitals often changes a share by 10 to 60% of itself, and typically moves a centre by 0.1 eV, or by 0.3 for an early metal's d and 0.7 for a metal's p."}, "notes": ["Our DFT code projects the states on free atoms' orbitals, made orthogonal by Löwdin's method, and our own script averages over energy, so counts and shares are approximate.", "A shell's centre is the mean energy of the middle 80% of its filled states, over all its element's atoms, and its marks are the means around their 10% and 90% points. Its count includes its share of the bonds, so a formally empty shell has one too.", "What a shell has below the lowest energy that is counted, as in the 2s bands of N, O and F, is left out, so its count can be short.", "Energies are from the Fermi level, and states are counted down to −12 eV, or −17 for Ga 4s. A shell may have gaps between its marks, so its centre is a mean and needn't be a level. Weight in a distant band can pull a mark far out, and the centre too.", "Densities of states are of both spins, and are converged to about 5%, except beside narrow peaks and in dips. Those at the Fermi level are averaged over about 0.1 eV, so beside a steep edge they take in its tail.", "The rest of the states lies in shells that aren't named, such as most elements' outer s, or in no orbital, as between the atoms. Most metals' empty p shells aren't projected on, so their neighbours' counts and shares take in part of that weight.", "The d shell of Sc is wide enough to take in part of the neighbours' states, so its weight in the filled states and at the Fermi level can be too high.", "The remaining notes are on the crystal's structure and ground state.", "r²SCAN can give a metal moments that are too large, or that the real one lacks, and can choose the wrong order."], "structure": {"cell": {"a": 4.382, "c": 4.097}, "sites": [["Sc", "2e", 0, 0.5, 0.5], ["Ti", "1a", 0, 0, 0], ["Ga", "1c", 0.5, 0.5, 0], ["N", "1b", 0, 0, 0.5]], "relaxed_in": "r²SCAN", "starting_structure": "a calculated one from the Alexandria database"}, "values": {"filled_shells": {"Sc 3d": {"electrons_per_atom": 1.8, "centre_eV": -2.4, "lower_mark_eV": -5.8, "upper_mark_eV": -0.4}, "Ti 3d": {"electrons_per_atom": 2.7, "centre_eV": -1.92, "lower_mark_eV": -5.5, "upper_mark_eV": -0.3}, "Ga 4s": {"electrons_per_atom": 1.2, "centre_eV": -6.83, "lower_mark_eV": -7.6, "upper_mark_eV": -4.9}, "Ga 4p": {"electrons_per_atom": 2.8, "centre_eV": -2.18, "lower_mark_eV": -4.0, "upper_mark_eV": -1.4}, "N 2p": {"electrons_per_atom": 4.2, "centre_eV": -4.91, "lower_mark_eV": -6.1, "upper_mark_eV": -3.8}}, "states_at_the_fermi_level_per_eV_per_atom": 0.4, "mean_states_per_eV_per_atom_in_ranges_from_the_fermi_level": {"−1.5 to 0 eV": 0.41, "−0.3 to 0 eV": 0.41, "0 to 0.3 eV": 0.52, "0 to 1.5 eV": 0.84}, "shares_at_the_fermi_level_percent": {"Sc 3d": 50, "Ti 3d": 41, "Ga 4p": 2, "N 2p": 2, "the rest": 5}, "states_at_the_fermi_level_per_eV_per_atom_of_its_element": {"Sc 3d": 0.5, "Ti 3d": 0.83, "Ga 4s": 0.004, "Ga 4p": 0.039, "N 2p": 0.033}}, "ground_state": {"method": "r²SCAN", "program": "our DFT code", "energy_above_hull_meV_per_atom": 58, "magnetic_order": "antiferromagnetic"}, "notes_on_the_results": {"notes": ["Within 1.5 eV of the Fermi level the density of states, per eV and atom and averaged over about 0.1 eV, is highest (1.47) at +1.25 eV. Within 1.5 eV of the Fermi level it is lowest (0.20) at −0.90 eV."]}, "run_times": {"this_property": ["Our DFT code, r²SCAN single point with density of states (10 atoms, 324 k-points, 1,936-point k-mesh for the density of states, spin-polarised): 22 s on 16 vCPUs (AMD EPYC)."]}}